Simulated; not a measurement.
{"fragment": "HCl", "formula": "HCl", "covered_by": "Cl*, 10 in the cell, or 7.3 a nm²", "face": "C54-TiSi₂(111)", "about": "Part of a network of reactions for the thermal atomic layer deposition of TiSi2 on itself. The slab was cut from the crystal at rev-vdW-DF2's lattice (a = 4.805, b = 8.267, c = 8.541 Å), and is 6.9 Å thick, with its lowest 42% of atoms held and Si outermost. In rev-vdW-DF2 it had the lowest surface energy of 26 endings of 9 low-index faces that aren't polar, each in its smallest cell, at chemical potentials midway between those of the film's equilibria with its two neighbouring solids. In rev-vdW-DF2's tests of this slab with Cl, CO and an adatom, a finer k-mesh than the energies' moved an energy of adsorption by up to 0.01 eV (1.1%), a wider cell (where the site was the same) by 0.006 eV (0.5%), and more held layers by 0.04 eV (3.5%), where the percentages are of those energies' mean size. The film is taken to be this form of the crystal, though it may grow in another, or be amorphous.", "method": "Plane-wave PAW DFT in our DFT code. rev-vdW-DF2 made the structures and vibrations, from starts that learned potentials proposed, and r²SCAN+rVV10, optB88-vdW and RPBE are single points on those structures. optB88-vdW is close kin to rev-vdW-DF2, so their agreement shows little. RPBE has no dispersion, so it binds large fragments too weakly, to the slab and to each other. A star marks what is adsorbed. Energies are electronic, with no zero-point energy unless they say so. PET-MAD ran with D3 dispersion. The slab is Ti24Si48, with its lowest 30 atoms held, in a cell of 1.36 nm² by 25 Å, with a dipole correction. Its k-mesh is 2×2 shifted for structures and 3×3 for energies, which are extrapolated from a Gaussian smearing of 0.2 eV. Each energy had a search for lower electronic states. rev-vdW-DF2's also tested for a magnet, and the other methods have spin only where it found one. In a bond or a structure the slab's atoms are marked (s) and the layer's (l), and z is from the slab's highest atom under the layer alone. Atoms count as bonded within 1.22 times the sum of their covalent radii plus 0.1 Å, and hollows of different stacking aren't told apart. Wavenumbers are with the slab held still, so by the reduced mass the stretch of a bond to one of its atoms is too low, by up to about half where that atom is much the lighter. The layer is held still too, so the stretch of a heavy atom's bond to one of its light atoms can be several times too low. The layer's copies are spectators, and whatever the equation names is added to them. Every structure has that same count, which stay whole on the slab but are arranged anew, and its energy is taken against the layer alone, as its own search arranged it, which needn't be the lowest way. What is added can squeeze the spectators into the rest of a small cell, which can cost more than on a wide face at this coverage. Only a metal atom that is added, bare or in a complex, may bond to spectators, and not if one of its ligands is their like. Any other bond to one counts as another species, and so as another step. Whether such a layer would form, or last at a process's temperature, isn't tested here.", "the_layer_alone_in_rev-vdW-DF2": {"copies_by_their_bonds": {"Cl to 1 Si and 1 Ti": 5, "Cl to 1 Si": 4, "Cl to 1 Si and 2 Ti": 1}, "it_rebuilds_the_face": "It moves atoms of the slab by up to about 1.2 Å."}, "known_errors": ["Against 9 binding energies of H, O and small molecules on Ru, Rh and Ir, derived from measurements, the mean absolute error was 0.33 eV (29% of the mean size) in rev-vdW-DF2, 0.49 (43%) in r²SCAN+rVV10, 0.33 (29%) in optB88-vdW and 0.29 (25%) in RPBE. In rev-vdW-DF2, all of them were too strong. RPBE's error is mostly that of NH₃ and two alkanes, which it binds too weakly or not at all. In rev-vdW-DF2, 7 differences between them of over 0.2 eV (0.61 on average) were 25% off, and 100% had the right sign. So rev-vdW-DF2 missed our pass mark (0.2 eV and 25%, with differences under 50% off and 85% right in sign). Trends between faces are barely tested. No measured case had a halogen, a precursor or a large ligand, or was on Mo or a compound.", "That check is of clean faces. Among spectators only two values were checked, water's binding among O on Ru and CO's barrier to burning among O on Rh (with 0.44 of a layer, against the measured 0.5), and the mean absolute error was 0.18 eV (20% of the mean size) in rev-vdW-DF2, 0.33 (37%) in r²SCAN+rVV10, 0.18 (21%) in optB88-vdW and 0.27 (30%) in RPBE. These are too few for a pass.", "A lower arrangement may exist. A fragment that is no step's reactant has seldom had such a start.", "Of 161 random states and tops on covered faces, a search twice as long from another seed found one lower by over 0.1 eV for 29 (18%), by 1.12 eV at most, and only a higher one for 25. It found one for 1 of the 2 that had none.", "In 14 random cases with no spin in the narrower cells, VASP's r²SCAN+rVV10 gave the saddles' heights over their two ends within 0.008 eV of this program's on average (1.0% of their mean size), and 0.04 eV at worst."], "search": "The learned potential PET-MAD relaxed 68 starts, and then 32 changes to the lowest. Some were set aside, as it broke up (3 starts); it bonded to a spectator (1 start); one of the slab's atoms left its site (1 start). Another learned potential relaxed the lowest again. DFT relaxed 5 of the proposed structures.", "reaction": "HCl(g) → HCl*", "its_energy_eV": {"covered": {"rev-vdW-DF2": -0.25, "r²SCAN+rVV10": -0.27, "optB88-vdW": -0.29, "RPBE": 0.12, "range": "0.41 eV, 176% of their mean size (0.04 eV without RPBE)", "signs": "differ, but only by RPBE's"}, "clean": {"rev-vdW-DF2": -0.23, "r²SCAN+rVV10": -0.23, "optB88-vdW": -0.26, "RPBE": 0.03}}, "rise_from_the_clean_face_eV": {"rev-vdW-DF2": -0.02, "r²SCAN+rVV10": -0.05, "optB88-vdW": -0.04, "RPBE": 0.09, "range": "0.14 eV, of values near zero (0.03 eV without RPBE)", "signs": "differ, but only by RPBE's"}, "in_rev-vdW-DF2": {"bonded": "no bond to the slab", "bonded_on_the_clean_face": "no bond to the slab", "bonds_to_the_slab_Å": "none, and the nearest contact is 3.16 Å", "own_bonds_Å": {"Cl1–H2": 1.31}, "bader_charge_e": 0.0, "bader_charges_e": {"Cl1": -0.3, "H2": 0.3}, "work_function_eV": {"the_layer_alone": 5.22, "with_it": 5.22}, "wavenumbers_cm-1": "29 58 80 283 373 2660", "to_the_nearest_spectators_Å": ["H2–Cl(l) 2.33", "Cl1–Cl(l) 3.49", "Cl1–Cl(l) 3.91"], "structure_Å": "Cl1 0.00 0.00 2.64; H2 -0.74 1.07 2.48; Cl(l) -1.25 3.22 1.76; Cl(l) 2.68 -2.14 2.00; Cl(l) -2.78 -1.31 0.23"}, "notes_on_the_results": {"doubts": ["HCl*, with the layer, moves an atom of the slab by about 1.63 Å, so it doesn't simply lie on the face as that was cut."]}, "run_times": ["a search for a fragment's layers with the learned potential PET-MAD (96 atoms): 2,036 s on 16 vCPUs (AMD EPYC).", "anneals by molecular dynamics, and relaxations with a learned potential, and not DFT (82 atoms): 142 s on one shared H100.", "relaxations with a learned potential, and not DFT, 2 runs (82 to 84 atoms): 2 s each on one shared H100.", "rev-vdW-DF2 relaxation of a slab in our DFT code, 10 runs (82 to 84 atoms): 51 to 263 s each on 16 vCPUs (AMD EPYC, Intel Xeon).", "rev-vdW-DF2 single point on a slab in our DFT code, with a search for lower electronic states, 6 runs (82 to 84 atoms): 31 to 322 s each on 16 vCPUs (AMD EPYC, Intel Xeon).", "a search for a fragment's poses with the learned potential PET-MAD (74 atoms): 150 s on 16 vCPUs (AMD EPYC).", "a search for a fragment's poses among spectators with the learned potential PET-MAD (84 atoms): 267 s on 16 vCPUs (AMD EPYC).", "r²SCAN+rVV10 single point on a slab in our DFT code, with a search for lower electronic states, 3 runs (82 to 84 atoms): 106 to 352 s each on 16 vCPUs (AMD EPYC, Intel Xeon).", "optB88-vdW single point on a slab in our DFT code, with a search for lower electronic states, 3 runs (82 to 84 atoms): 40 to 66 s each on 16 vCPUs (AMD EPYC, Intel Xeon).", "RPBE single point on a slab in our DFT code, with a search for lower electronic states, 3 runs (82 to 84 atoms): 28 to 69 s each on 16 vCPUs (AMD EPYC, Intel Xeon).", "rev-vdW-DF2 force constants of an adsorbate by finite differences in our DFT code (84 atoms): 259 s on 16 vCPUs (Intel Xeon)."]}